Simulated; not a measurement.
{"formula": "C12H11Cl2MnN5O", "space_group": "Cc", "property": "refractive index and optical absorption", "method": {"name": "r²SCAN+rVV10 by independent particles, moved to HSE06's gap, without excitons, local fields, phonons or spin–orbit coupling", "program": "dft", "known_error": "We have no test on magnets, and in our tests on 54 other crystals with direct gaps over 1.2 eV, it missed the refractive index measured below the gap by 3% on average."}, "notes": ["The onsets share the error of HSE06's gap. We have no test on such magnets, and in our tests on 44 magnetic insulators of 3d metals HSE06 missed the measured gap by 0.7 eV on average.", "The remaining notes are on the crystal's structure and ground state.", "Without a U, the gap in r²SCAN+rVV10 of a compound with moments on an open d shell can be several times too narrow.", "r²SCAN+rVV10 can choose the wrong magnetic order, or give one to a crystal that really has none."], "caution": "Some of these results are doubtful; see the notes after them.", "values": {"refractive_index_at_long_wavelengths": 1.82, "electronic_permittivity": 3.29, "refractive_index_at_589_nm": 1.88, "refractive_index_at_589_nm_by_polarisation": {"along b": 1.63, "perpendicular to the ab plane": 1.88, "along a": 2.1}, "birefringence_at_long_wavelengths": 0.397, "birefringence_at_589_nm": 0.477, "abbe_number": null, "onset_of_direct_absorption_at_1_per_μm_eV": 3.06, "onset_above_band_gap_eV": 0.51, "onset_of_direct_absorption_at_10_per_μm_eV": 4.09, "direct_absorption_at_589_nm_per_μm": 0, "efficiency_of_an_ideal_solar_cell_0.5_μm_thick_by_direct_absorption_percent": 4.6}, "structure": {"cell": {"a": 13.983, "b": 7.252, "c": 14.326, "beta": 107.81}, "sites": [["Mn", "4a", 0.0008, 0.1834, 0.0019], ["C", "4a", 0.1063, 0.301, 0.6306], ["C", "4a", 0.1155, 0.2191, 0.7208], ["C", "4a", 0.1351, 0.2549, 0.2149], ["C", "4a", 0.1734, 0.2958, 0.3214], ["C", "4a", 0.1909, 0.3175, 0.6005], ["C", "4a", 0.2053, 0.2308, 0.1574], ["C", "4a", 0.2262, 0.1489, 0.01], ["C", "4a", 0.2837, 0.1679, 0.7504], ["C", "4a", 0.2824, 0.2513, 0.662], ["C", "4a", 0.3078, 0.2706, 0.1937], ["C", "4a", 0.3281, 0.1905, 0.0472], ["C", "4a", 0.3719, 0.2664, 0.6295], ["O", "4a", 0.3647, 0.2971, 0.5422], ["N", "4a", 0.0424, 0.2395, 0.1612], ["N", "4a", 0.1656, 0.1707, 0.0647], ["N", "4a", 0.2023, 0.1521, 0.7794], ["N", "4a", 0.3687, 0.252, 0.1385], ["N", "4a", 0.464, 0.2435, 0.697], ["H", "4a", 0.0345, 0.3505, 0.5845], ["H", "4a", 0.0505, 0.2065, 0.7467], ["H", "4a", 0.1965, 0.4407, 0.3328], ["H", "4a", 0.1175, 0.271, 0.3587], ["H", "4a", 0.1869, 0.381, 0.5309], ["H", "4a", 0.1938, 0.1021, 0.935], ["H", "4a", 0.2394, 0.2115, 0.3561], ["H", "4a", 0.3417, 0.3209, 0.2679], ["H", "4a", 0.3519, 0.1073, 0.7988], ["H", "4a", 0.3766, 0.1758, 0.0012], ["H", "4a", 0.4737, 0.246, 0.7707], ["Cl", "4a", 0.463, 0.4261, 0.9011], ["Cl", "4a", 0.498, 0.0627, 0.4038]], "relaxed_in": "r²SCAN+rVV10", "starting_structure": "a measured one from the Crystallography Open Database"}, "ground_state": {"method": "r²SCAN+rVV10", "program": "dft", "energy_above_hull_meV_per_atom": 251, "magnetic_order": "ferromagnetic", "kind_of_order_is_decided_in_this_method": false}, "notes_on_the_results": {"notes": ["Every transition is moved up by 1.36 eV, which makes the least direct gap 2.67 eV, as in HSE06. The band gap in HSE06 is 2.55 eV, and without a phonon or the flip of a spin nothing is absorbed between the two.", "The transition across r²SCAN+rVV10's least direct gap, at Γ, is forbidden or nearly so: its Kane energy 2|p|²/m is under 0.01 eV. The first transition at that point whose mean Kane energy is 1 eV or more lies 1.86 eV higher.", "Direct absorption that is under 1 per μm, but can still matter in a thick piece, begins at the least direct gap of 2.67 eV.", "Some polarisation reaches 1 per μm at 3.04 eV, and at 3.59 eV all of them do, a spread of 0.55 eV. The first polarisation lies at 48° from a and the last along b, 90° apart.", "Up to 10 eV, the mean ε₂, smoothed by 0.1 eV, has 5 peaks, of which the lowest in energy and the most prominent are 0.45 at 3.3 eV, 3.4 at 4.4 eV, 2.2 at 6.0 eV and 2.5 at 6.9 eV.", "The mean index rises by 0.0620 from 656 to 486 nm, for an Abbe number of 14.2, which doesn't count, since the crystal absorbs at or near those wavelengths.", "Sunlight (AM1.5G) offers 5.6 mA/cm² above the band gap of 2.55 eV, of which a film 500 nm thick on a mirror, with no reflection at its front, absorbs 2.3 by direct transitions. With only the radiative loss of a perfect absorber with that gap, a film's efficiency would be 4.6%. That is as uncertain as the absorption near the edge.", "The shift exceeds the gap that it corrects, so the strength of the absorption near the edge is uncertain. Where that absorption is strong, the index is uncertain too, even at long wavelengths. In a magnet one shift for all transitions is crude, and those within an ion's own shell, which colour many such crystals, are missing.", "The remaining notes are on the crystal's structure and ground state.", "Its volume ends 6% smaller than in the measured structure from which it began. The calculation leaves out thermal and zero-point expansion.", "The magnetic order is undecided, since the lowest states are too close to rank with confidence. The spins lie 7.3 Å or more apart and hardly couple, so they would be paramagnetic at all but the lowest temperatures.", "The gap depends on the order: in r²SCAN+rVV10 and on the same k-points, another state, with opposed spins and no net moment, has a gap that is 0.09 eV wider."]}, "run_times": {"this_property": ["HSE06 single point with band energies (64 atoms, 15 k-points, bands at 6 k-points, spin-polarised): 2.4 min on 32 vCPUs (Intel Xeon).", "r²SCAN+rVV10 single point with independent-particle optics (64 atoms, 100 k-points, 296 bands, k·p interpolation between the k-points, spin-polarised): 8.8 min on 16 vCPUs (Intel Xeon).", "r²SCAN+rVV10 single point with independent-particle optics (64 atoms, 100 k-points, 1 k-point for the optics, 88 empty bands, spin-polarised): 5.6 min on 16 vCPUs (Intel Xeon).", "Together these used 5.1 vCPU-hours."]}}